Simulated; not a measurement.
{"formula": "Cs2LiGdI6", "space_group": "Fm-3m", "property": "magnetic ordering temperature, exchange couplings and magnons", "method": {"name": "r²SCAN+rVV10 fit to collinear orders' energies, with a classical Monte Carlo", "program": "The DFT code and UppASD 6.0.2", "known_error": "Our tests had too few crystals with such spins to give its error."}, "notes": ["These values belong to the calculated collinear order, which may well not be the real one, and another order would have others.", "The couplings are from the energies of collinear orders, with the relaxed crystal held. 8 runs were made, in cells of up to 40 atoms. The k-meshes have 6 to 18 points.", "The model leaves out anisotropy, which can hold a collinear order against a small gain.", "The Curie–Weiss temperature is much rougher than an ordering temperature, and can have the wrong sign where couplings compete.", "A coupling's neighbours are the number of such pairs that an atom of its first site has, on average.", "With the same couplings, quantum spins S would have mean-field and Curie–Weiss temperatures (S + 1)/S times as large as these classical ones.", "The model leaves out the spins' dipolar energy, which matters where they order at a few kelvin.", "The values leave out spin–orbit coupling.", "The remaining notes are on the crystal's structure and ground state.", "The gap of a halide in r²SCAN+rVV10 is typically 25 to 35% too narrow, by our tests.", "With spin–orbit coupling a gap in r²SCAN+rVV10 is usually too narrow, so it needn't be nearer the real one than the gap without.", "r²SCAN+rVV10 can choose the wrong magnetic order, or give one to a crystal that really has none."], "caution": "Some of these results are doubtful; see the notes after them.", "structure": {"cell": {"a": 11.901}, "sites": [["Cs", "8c", 0.25, 0.25, 0.25], ["Li", "4a", 0, 0, 0], ["Gd", "4b", 0.5, 0.5, 0.5], ["I", "24e", 0.2463, 0, 0]], "relaxed_in": "r²SCAN+rVV10", "starting_structure": "a calculated one from the Open Quantum Materials Database"}, "values": {"curie_temperature_K": null, "mean_field_temperature_K": null, "curie_weiss_temperature_K": -1.3, "model_keeps_the_order": false, "magnon_bandwidth_meV": null, "mean_spins_with_what_they_induce_μB": {"Gd": 7.0}, "chief_couplings": [{"pair": "Gd–Gd", "distance_Å": 8.42, "neighbours": 12, "J_meV": -0.03}]}, "ground_state": {"method": "r²SCAN+rVV10", "program": "dft", "energy_above_hull_meV_per_atom": 1, "magnetic_order": "ferromagnetic", "kind_of_order_is_decided_in_this_method": false}, "notes_on_the_results": {"notes": ["They are fitted to E = −Σ J e·e over pairs of unit vectors, so a positive J favours parallel spins. There is 1 coupling, out to 8.4 Å, which takes in those of longer bonds. The fit misses the energies by 0.01 meV per spin, where those energies span 0.23 meV per spin. One of the orders lies 0.22 meV per spin below the calculated order.", "All of one atom's couplings add up to: Gd −0.34 meV.", "Cooled in UppASD, the model ends in a spiral or canted state, 0.22 meV per spin below this order. In that state the Gd–Gd pairs at 8.42 Å that are parallel in this order have a mean cosine of −0.33.", "In a classical Monte Carlo (UppASD) the cooled state orders at 0.15 K, against 0.43 K in mean field. Since that state isn't the collinear order that was calculated, neither of its temperatures is given as a value. In one direction its order has next to no stiffness, since its layers or chains are hardly coupled or since couplings cancel, and a lone layer or chain of such spins never quite orders. So the Monte Carlo's figure is only an estimate: the temperature at which the order spreads across the finite sample that was simulated, or across one of its layers. Whether and where the real crystal orders would depend on its anisotropy and on quantum fluctuations, which are left out.", "The remaining notes are on the crystal's structure and ground state.", "The magnetic order is undecided, since the lowest states are too close to rank with confidence. The spins lie 8.4 Å or more apart and hardly couple, so they would be paramagnetic at all but the lowest temperatures."]}, "run_times": {"this_property": ["r²SCAN+rVV10 single point, 4 runs (20 atoms, spin-polarised): from 28 s (16 k-points) to 64 s (18 k-points) on 4 vCPUs (Intel Xeon), summing to 3.1 min.", "r²SCAN+rVV10 single point, 4 runs (40 atoms, spin-polarised): from 25 s (6 k-points) to 42 s (9 k-points) on 16 vCPUs (Intel Xeon), summing to 2.2 min.", "UppASD, classical Heisenberg Monte Carlo temperature scan with the model's ground state (1 spin and 6 couplings per cell, supercells of some thousands of spins): 37 s on 16 vCPUs (AMD EPYC).", "Together these used 57 vCPU-minutes."]}}